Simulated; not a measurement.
{"fragment": "AlCl2F", "formula": "AlCl2F", "face": "Ni₂Al₃(10-11)", "about": "Part of a network of reactions for the thermal atomic layer deposition of Ni2Al3 on itself. The slab was cut from the crystal at rev-vdW-DF2's lattice (a = 4.023, c = 4.895 Å), and is 8.5 Å thick, with its lowest 56% of atoms held and Al outermost. In rev-vdW-DF2 it had the lowest surface energy of 27 endings of 9 low-index faces that aren't polar, each in its smallest cell, at chemical potentials midway between those of the film's equilibria with its two neighbouring solids. In rev-vdW-DF2's tests of this slab with Cl, CO and an adatom, a finer k-mesh than the energies' moved an energy of adsorption by up to 0.01 eV (0.9%), a wider cell (where the site was the same) by 0.01 eV (0.9%), and more held layers by 0.04 eV (2.9%), where the percentages are of those energies' mean size.", "method": "Plane-wave PAW DFT. rev-vdW-DF2 made the structures and vibrations, from starts that learned potentials proposed, and r²SCAN+rVV10, optB88-vdW and RPBE are single points on those structures. optB88-vdW is close kin to rev-vdW-DF2, so their agreement shows little, and RPBE has no dispersion, so it binds large fragments too weakly. A star marks what is adsorbed. Each fragment is alone in its cell on a clean face, where a film that grows is crowded and rough. Energies are electronic, with no zero-point energy unless they say so. The slab is Al60Ni30, with its lowest 50 atoms held, in a cell of 1.21 nm² by 25 Å, with a dipole correction. Its k-mesh is 2×2 shifted for structures and 3×3 for energies, which are extrapolated from a Gaussian smearing of 0.2 eV. Each energy had a search for lower electronic states. rev-vdW-DF2's also tested for a magnet, and the other methods have spin only where it found one. Free molecules and solids were relaxed in rev-vdW-DF2 too, in cells and meshes of their own, and each method has one cutoff for them and the slab. Atoms count as bonded within 1.22 times the sum of their covalent radii plus 0.1 Å, and hollows of different stacking aren't told apart. Wavenumbers are with the slab held still, so by the reduced mass the stretch of a bond to one of its atoms is too low, by up to about half where that atom is much the lighter.", "search": "The learned potential PET-MAD relaxed 112 starts, which were made by docking it at random sites. It then tried 64 changes to the lowest. Another learned potential relaxed 144 more starts. DFT relaxed 5 of the proposed structures.", "known_errors": ["Against 9 binding energies of H, O and small molecules on Ru, Rh and Ir, derived from measurements, the mean absolute error was 0.33 eV (29% of the mean size) in rev-vdW-DF2, 0.49 (43%) in r²SCAN+rVV10, 0.33 (29%) in optB88-vdW and 0.29 (25%) in RPBE. In rev-vdW-DF2, all of them were too strong. RPBE's error is mostly that of NH₃ and two alkanes, which it binds too weakly or not at all. In rev-vdW-DF2, 7 differences between them of over 0.2 eV (0.61 on average) were 25% off, and 100% had the right sign. So rev-vdW-DF2 missed our pass mark (0.2 eV and 25%, with differences under 50% off and 85% right in sign). Trends between faces are barely tested. No measured case had a halogen, a precursor or a large ligand, or was on Mo or a compound.", "In all 26 whole reactions that were checked against tabulated enthalpies (of metal halides, carbonyls and RuO₄), all four methods put the way from the gaseous precursor to the film too far uphill, by a mean 1.6 to 1.9 eV a molecule (47% to 57% of the mean size). Their spread doesn't show this error, and how it's shared among the steps is unknown.", "A random 75 early fragments were searched again, about three times as hard and from another seed. In rev-vdW-DF2 that found a state over 0.1 eV lower (3% of a mean formation energy) in 6 of them, by at most 0.8 eV. The larger ones among them had had about 50 to 65 starts on PET-MAD, where later ones have 112."], "first_starts_that_became_something_else_on_PET-MAD": {"AlClF* + Cl*": 13}, "adsorption_energy_eV": {"reaction": "AlCl2F(g) → AlCl2F*", "rev-vdW-DF2": -2.58, "r²SCAN+rVV10": -2.75, "optB88-vdW": -2.67, "RPBE": -1.92, "range": "0.83 eV, 33% of their mean size (0.17 eV without RPBE)", "signs": "agree"}, "formation_energy_eV": {"reaction": "Al(solid) + 2 HCl(g) + HF(g) → AlCl2F* + 1.5 H2(g)", "rev-vdW-DF2": -5.82, "r²SCAN+rVV10": -6.1, "optB88-vdW": -6.22, "RPBE": -5.03, "range": "1.19 eV, 21% of their mean size (0.40 eV without RPBE)", "signs": "agree"}, "desorption": {"about": "Whole, by detailed balance with an ideal gas, assuming that every collision sticks with no barrier, on 15 sites a nm². It may react sooner. The adsorbate's atoms vibrate harmonically on a rigid slab, with imaginary modes and those under 50 cm⁻¹ raised to that, which understates the entropy of what is loosely bound.", "°C": [200, 300, 400], "rev-vdW-DF2_zero_point_change_on_adsorbing_eV": 0.01, "free_energy_of_adsorption_at_10_Pa_eV": {"rev-vdW-DF2": [-1.27, -1.01, -0.76], "r²SCAN+rVV10": [-1.44, -1.19, -0.93], "optB88-vdW": [-1.37, -1.11, -0.86], "RPBE": [-0.62, -0.36, -0.1]}, "log10_rate_constant_per_s": {"rev-vdW-DF2": [-9.7, -5.1, -1.9], "r²SCAN+rVV10": [-11.5, -6.6, -3.2], "optB88-vdW": [-10.7, -6.0, -2.6], "RPBE": [-2.7, 0.7, 3.0], "range": [8.8, 7.3, 6.2], "range_without_RPBE": [1.8, 1.5, 1.3]}}, "in_rev-vdW-DF2": {"bonded": "Al to 2 Al; Cl to 1 Al; F to 1 Al", "bonds_to_the_slab_Å": {"Al1–Al(s)": [2.52, 3.15], "Cl2–Al(s)": [2.39], "F4–Al(s)": [1.88]}, "own_bonds_Å": {"Al1–Cl2": 2.35, "Al1–Cl3": 2.12, "Al1–F4": 1.86}, "bader_charge_e": -1.39, "bader_charges_e": {"Al1": 1.26, "Cl2": -0.88, "Cl3": -0.81, "F4": -0.96}, "work_function_eV": {"clean": 3.87, "with_it": 4.68}, "largest_move_of_a_slab_atom_Å": 0.29, "wavenumbers_cm-1": "49 57 73 100 147 162 183 200 307 357 426 527", "poses_and_their_eV_above_it_on_the_structures_mesh": [["Al to 2 Al; Cl to 1 Al; F to 1 Al", 0.0], ["Al to 1 Al; Cl to 1 Al (×2)", 0.06], ["Al to 2 Al; Cl to 1 Al; F to 1 Al", 0.21], ["Al to 2 Al; Cl to 1 Al; F to 1 Al", 0.36], ["Al to 2 Al; Cl to 1 Al; F to 1 Al", 0.45]], "structure_Å": "Al1 0.00 0.00 2.41; Cl2 -2.34 -0.14 2.53; Cl3 0.66 0.33 4.40; F4 0.59 -1.71 2.00; Al(s) 0.72 -2.10 0.17; Al(s) 0.25 0.93 0.08; Al(s) -2.64 -0.09 0.16"}, "run_times": ["a search for a fragment's poses with the learned potential PET-MAD (94 atoms): 438 s on 16 vCPUs (AMD EPYC).", "relaxations with a learned potential, and not DFT (94 atoms): 7 s on one shared H100.", "rev-vdW-DF2 relaxation of a slab, 6 runs (90 to 94 atoms): 31 to 80 s each on 16 vCPUs (AMD EPYC).", "rev-vdW-DF2 single point on a slab, with a search for lower electronic states, 4 runs (90 to 94 atoms): 43 to 650 s each on 16 vCPUs (AMD EPYC, Intel Xeon).", "r²SCAN+rVV10 single point on a slab, with a search for lower electronic states, 2 runs (90 to 94 atoms): 135 to 152 s each on 16 vCPUs (AMD EPYC).", "optB88-vdW single point on a slab, with a search for lower electronic states, 2 runs (90 to 94 atoms): 32 to 50 s each on 16 vCPUs (AMD EPYC, Intel Xeon).", "RPBE single point on a slab, with a search for lower electronic states, 2 runs (90 to 94 atoms): 42 to 49 s each on 16 vCPUs (AMD EPYC).", "rev-vdW-DF2 force constants of an adsorbate by finite differences in the DFT code (94 atoms): 541 s on 16 vCPUs (Intel Xeon)."]}